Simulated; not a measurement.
{"formula": "LaPuNBr3", "space_group": "C2/m", "property": "magnetic ground state among collinear orders", "method": {"name": "r²SCAN+rVV10", "program": "dft", "known_error": "On compounds of Ce, Yb and the actinides in our tests, it told rightly whether a magnet has a net moment or is an antiferromagnet in 29 of 41, and gave moments to 30 of 43 that have no magnetic order."}, "notes": ["The moments are spins alone, and a site's is that within a sphere whose radius is about 0.4 of its atom's shortest bond.", "The values with spin–orbit coupling rest on a further run, with no atom moved and the spins started along c. All the others leave it out. A small change in an actinide's spin doesn't show that the coupling matters little.", "A partly filled 5f shell has several states in r²SCAN, and a calculation can end in one that is up to 0.1 eV per atom above the lowest, with another gap and another ranking of the magnetic orders.", "The moments on plutonium are the spins alone, without the orbital moment, which opposes the spin and is usually as large or larger. The real moments on plutonium, and their order, may be quite different, or they may vanish. With five 5f electrons plutonium's real moment is about 1 μB at most, and with six it is zero, so a larger spin here doesn't mean a larger real moment.", "r²SCAN puts the filled 5f levels of plutonium too high and the empty ones too low, so the real gap may be much wider than r²SCAN's, as it was by 1.5 to 2 eV in our tests of three dioxides.", "With spin–orbit coupling a gap in r²SCAN+rVV10 is usually too narrow, so it needn't be nearer the real one than the gap without."], "caution": "Some of these results are doubtful; see the notes after them.", "structure": {"cell": {"a": 16.71, "b": 4.079, "c": 11.07, "beta": 118.68}, "sites": [["La", "4i", 0.1325, 0, 0.2874], ["Pu", "4i", 0.4157, 0, 0.047], ["N", "4i", 0.4311, 0, 0.8536], ["Br", "4i", 0.0567, 0, 0.7394], ["Br", "4i", 0.2271, 0, 0.1134], ["Br", "4i", 0.3423, 0, 0.4842]], "relaxed_in": "r²SCAN+rVV10", "starting_structure": "a calculated one from the Open Quantum Materials Database"}, "values": {"magnetic_order": "antiferromagnetic", "kind_of_order_is_decided_in_this_method": true, "net_moment_μB_per_formula_unit": 0.0, "site_moments_μB": {"Pu": [4.18, -4.18], "N": [0.12, -0.12]}, "with_spin_orbit": {"sizes_of_spin_moments_μB": {"Pu": 4.0}}, "without_it_on_the_same_k_points": {"sizes_of_spin_moments_μB": {"Pu": 4.18}}, "list_of_orders": [{"order": "spins opposed in all of the Pu–Pu pairs at 3.45 Å, none at 4.07 Å, none at 5.52 Å and all at 9.11 Å", "energy_meV_per_magnetic_atom": -12.6}, {"order": "the ground state's order (spins opposed in none of the Pu–Pu pairs at 3.45 Å, all at 4.07 Å, half at 5.52 Å and none at 9.11 Å)", "energy_meV_per_magnetic_atom": -12.3}, {"order": "spins opposed in all of the Pu–Pu pairs at 3.45 Å, none at 4.07 Å, none at 5.52 Å and none at 9.11 Å", "energy_meV_per_magnetic_atom": -12.3}, {"order": "spins opposed in all of the Pu–Pu pairs at 3.45 Å, none at 4.07 Å, all at 5.52 Å and none at 9.11 Å", "energy_meV_per_magnetic_atom": -12.2}, {"order": "parallel spins", "energy_meV_per_magnetic_atom": 0}]}, "ground_state": {"method": "r²SCAN+rVV10", "program": "dft", "energy_above_hull_meV_per_atom": 16}, "notes_on_the_results": {"notes": ["By their coarse meshes of k-points, the list's energies can be several meV off.", "The crystal's strongest bonds, judged by their lengths, formed layers before its relaxation, and now form a three-dimensional network.", "Spins are parallel out to 3.44 Å, and opposed in all of the Pu–Pu pairs at 4.08 Å and in all at 5.34 Å.", "This is the lowest state found from 12 collinear starts. The list's distances and energies, per Pu, are from rougher runs with fewer k-points, on the structure relaxed from parallel spins. With the two compared states relaxed and with the full k-points, this state lies 16.7 meV per Pu below parallel spins. The order that is lowest in the list has no final run to set against this one, so the pattern of the opposed spins is in doubt. The list leaves out further states, from −12.2 up."]}}